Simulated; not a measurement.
{"formula": "Mn3Zn10", "space_group": "Fmm2", "property": "orbital make-up of the electronic states", "method": {"name": "r²SCAN, with Löwdin's projections of the states", "program": "our DFT code", "known_error": "In our tests on 61 crystals, our DFT code and VASP agreed within 0.05 eV on a centre and 1 point on a share nine times in ten, but another choice of orbitals often changes a share by 10 to 60% of itself, and typically moves a centre by 0.1 eV, or by 0.3 for an early metal's d and 0.7 for a metal's p."}, "notes": ["Our DFT code projects the states on free atoms' orbitals, made orthogonal by Löwdin's method, and our own script averages over energy, so counts and shares are approximate.", "A shell's centre is the mean energy of the middle 80% of its filled states, over all its element's atoms, and its marks are the means around their 10% and 90% points. Its count includes its share of the bonds, so a formally empty shell has one too.", "In our tests against measurement (in arXiv:1505.05245 and arXiv:2007.11150), r²SCAN put the d states of Zn and Cd 1.6 to 3.2 eV too high.", "Energies are from the Fermi level, and states are counted down to −12 eV, or −17 for Zn 3d. A shell may have gaps between its marks, so its centre is a mean and needn't be a level. Weight in a distant band can pull a mark far out, and the centre too.", "Densities of states are of both spins, and are converged to about 5%, except beside narrow peaks and in dips. Those at the Fermi level are averaged over about 0.1 eV, so beside a steep edge they take in its tail.", "The remaining notes are on the crystal's structure and ground state.", "r²SCAN can give a metal moments that are too large, or that the real one lacks, and can choose the wrong order."], "caution": "Some of these results are doubtful; see the notes after them.", "structure": {"cell": {"a": 12.68, "b": 12.985, "c": 8.997}, "sites": [["Mn", "8c", 0, 0.1644, 0], ["Mn", "8d", 0.1178, 0, 0.0504], ["Mn", "8d", 0.1785, 0, 0.3473], ["Zn", "4a", 0, 0, 0.5209], ["Zn", "4a", 0, 0, 0.807], ["Zn", "8c", 0, 0.0983, 0.2674], ["Zn", "8c", 0, 0.2, 0.7198], ["Zn", "8d", 0.1828, 0, 0.639], ["Zn", "16e", 0.1213, 0.1724, 0.4785], ["Zn", "16e", 0.177, 0.1797, 0.1681], ["Zn", "16e", 0.1799, 0.1465, 0.8611]], "relaxed_in": "r²SCAN", "starting_structure": "a guess, made by putting other elements into another crystal's structure, and relaxing or resizing it with learned potentials"}, "values": {"filled_shells": {"Mn 3d": {"electrons_per_atom": 5.8, "centre_eV": -3.1, "lower_mark_eV": -4.7, "upper_mark_eV": -1.0}, "Zn 3d": {"electrons_per_atom": 10.0, "centre_eV": -7.83, "lower_mark_eV": -8.4, "upper_mark_eV": -7.3}}, "states_at_the_fermi_level_per_eV_per_atom": 0.3, "mean_states_per_eV_per_atom_in_ranges_from_the_fermi_level": {"−1.5 to 0 eV": 0.33, "−0.3 to 0 eV": 0.3, "0 to 0.3 eV": 0.36, "0 to 1.5 eV": 0.54}, "shares_at_the_fermi_level_percent": {"Mn 3d": 47, "Zn 3d": 2, "the rest": 51}, "states_at_the_fermi_level_per_eV_per_atom_of_its_element": {"Mn 3d": 0.62, "Zn 3d": 0.007}}, "ground_state": {"method": "r²SCAN", "program": "our DFT code", "energy_above_hull_meV_per_atom": 44, "magnetic_order": "antiferromagnetic"}, "notes_on_the_results": {"notes": ["Within 1.5 eV of the Fermi level the density of states, per eV and atom and averaged over about 0.1 eV, is highest (0.73) at +1.25 eV. Within 1.5 eV of the Fermi level it is lowest (0.27) at −0.25 eV.", "The rest of the states lies in shells that aren't named, such as most elements' outer s, or in no orbital, as between the atoms. At the Fermi level it is so large that the named shells are a poor description. Most metals' empty p shells aren't projected on, so their neighbours' counts and shares take in part of that weight."]}, "run_times": {"this_property": ["Our DFT code, r²SCAN single point with density of states (52 atoms, 4×4×4 k-mesh, 8×8×8 k-mesh for the density of states, spin-polarised): 28 min on 16 vCPUs (Intel Xeon)."]}}